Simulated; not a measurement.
{"formula": "K3Li3MgBr8", "space_group": "R-3m", "property": "band gap", "method": {"name": "HSE06, without phonons or spin–orbit coupling, but for the values that name the coupling", "program": "dft"}, "notes": ["The change that spin–orbit coupling makes to the gap is from HSE06 made self-consistent with it."], "structure": {"cell": {"a": 8.071, "c": 22.181}, "sites": [["K", "9d", 0.5, 0, 0.5], ["Li", "9e", 0.5, 0, 0], ["Mg", "3a", 0, 0, 0], ["Br", "6c", 0, 0, 0.2656], ["Br", "18h", 0.1625, 0.8375, 0.0665]], "relaxed_in": "r²SCAN+rVV10", "starting_structure": "a calculated one from the Alexandria database"}, "values": {"band_gap_eV": 5.46, "gap_type": "direct", "valence_top_at": "Γ", "conduction_bottom_at": "Γ", "least_direct_gap_eV": 5.46, "band_gap_with_spin_orbit_eV": 5.27, "least_direct_gap_with_spin_orbit_eV": 5.27}, "ground_state": {"method": "r²SCAN+rVV10", "program": "dft", "energy_above_hull_meV_per_atom": 39, "band_gap_eV": 4.87, "magnetic_order": "none"}, "notes_on_the_results": {"on_the_method": {"known_error": "In our tests on ten ionic halides to which it gave 4 to 6 eV, HSE06 was 1.1 to 2.6 eV narrower than the measured band gap."}}, "run_times": {"this_property": ["HSE06 single point with band energies (15 atoms, 16 k-points, bands at 2 k-points): 15 s on 16 vCPUs (AMD EPYC).", "r²SCAN+SOC single point with band energies (15 atoms, 16 k-points, with a search for the band edges over many further k-points): 14 s on 16 vCPUs (Intel Xeon).", "HSE06+SOC single point (15 atoms, 16 k-points): 47 s on 16 vCPUs (Intel Xeon).", "r²SCAN single point, 2 runs (15 atoms): 9 s (25 k-points) and 15 s (100 k-points) on 4 vCPUs (Intel Xeon).", "r²SCAN single point with band energies (15 atoms, 25 k-points, bands at 35 k-points): 12 s on 16 vCPUs (Intel Xeon).", "r²SCAN single point with band energies (15 atoms, 25 k-points, bands at 3 k-points): 11 s on 4 vCPUs (Intel Xeon).", "Together these used 26 vCPU-minutes."]}}